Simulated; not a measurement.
{"formula": "In2O3", "crystal": "In2O3", "space_group": "Ia-3", "property": "how much a point defect lowers the lattice thermal conductivity", "of": {"defect": "B on In's site", "site": "24d (0.2838, 0, 0.25)", "charge": 2, "unpaired_electrons": 0, "guest's_distance_from_that_site_in_r²SCAN_Å": 0.82, "masses_amu": {"B": 10.8, "In": 114.8}, "1e20_per_cm3_as_percent_of_the_atoms": 0.13}, "series": ["Defects on In's site in In2O3, at a charge of +2, as scatterers of heat", "B on In's site in In2O3, at each charge, as a scatterer of heat", "B on In's site in different crystals, at a charge of +2, as a scatterer of heat"], "method": {"programs": "VASP 6.6.1 for the forces, phono3py 4.13 for three-phonon scattering and the Boltzmann equation, FourPhonon 1.3 for four-phonon scattering, and our own scripts for the sum over the three lowest branches, isotope scattering (by Tamura's formula), relaxations, force constants and T-matrix", "steps": ["The defect's spin and starting structure were taken from a separate search of ours in VASP, among several structures. By that search's energies in r²SCAN, set against HSE06's band edges, this is its stable charge for Fermi levels from 0.58 to 0.93 eV above the valence-band top, in a gap of 2.61 eV.", "It was relaxed in r²SCAN in supercells of 80 and 160 sites, and from r²SCAN's structure in HSE06 and in PBEsol in 80, each at that method's own lattice constants, in a uniform background charge. Its distances and stretching constants are given for the large supercell in r²SCAN, and for the small one in the other two.", "In each of those, force constants were calculated for the guest and its first neighbours, and for any far-moved or spin-bearing atoms and their neighbours, by moves of ±0.02 Å, with symmetry used for equivalent atoms. In r²SCAN's small supercell that was done for the nearest 20 atoms, out to about the second neighbours, and every method takes the outer ones' part from there. HSE06 and PBEsol take the change from the small supercell to the large one from r²SCAN. Further out, to about 9 Å, the change in the force constants comes from the defect's strain and the pure crystal's third-order constants.", "Each phonon's rate of scattering is the T-matrix's, which holds to all orders for one defect in an endless crystal (after Mingo and others, 2010). It's averaged over the defect's orientations, multiplied by the concentration, and added to the phonon's other rates. A rate that is given for a frequency is a weighted mean over the phonons within about 12% of it, each scaled to it as the fourth power (or within about 20% and as the square, for the pure crystal's). So near a sharp resonance it can be far from the rate at that very frequency. Mass and bonds interfere, so their separate parts don't add up to the whole. A resonance here is a frequency at which one scattering channel's phase shift rises through an odd multiple of π/2, where that channel scatters as strongly as it can. It may be sharp or very broad, and is counted only if the shift goes on by at least 0.1π before it falls back. The shifts are found with the crystal's spectrum smoothed over about 0.2% of its highest frequency, so a resonance that needs a sharper feature of that spectrum, such as a flat band's edge, isn't counted. In 200 tests on coarser grids of frequencies and wavevectors, 96% gave the same result within 3%. In the others the lowest resonance moved by up to 60%, or was found on only one grid.", "The pure crystal was relaxed in each method, at 0 K and with no thermal expansion. HSE06's was relaxed in r²SCAN with the hybrid's change in the forces and stress added, as found in a supercell of 80 atoms.", "Its harmonic force constants come from moving each atom by ±0.02 Å, in r²SCAN in a supercell of 160 atoms. HSE06's and PBEsol's are those, plus the method's own difference from r²SCAN in 80 atoms. Each supercell has one k-point, away from Γ, and a cutoff of 420 eV. The dipoles' long-range part has VASP's Born charges in PBEsol, and the electronic permittivity in r²SCAN from our DFT code. It's multiplied by 1.06 in HSE06 and 0.88 in PBEsol, as fitted to their distant force constants.", "Its third- and fourth-order constants were fitted to the forces in small, randomly shaken supercells, in r²SCAN and in PBEsol. HSE06 has no fit of its own. It takes r²SCAN's, with the third order multiplied by 1.03, the ratio of the two methods' cubic forces in one shaken supercell.", "The conductivity is the lattice's alone, with three-phonon, four-phonon and natural isotope scattering, and is a mean over directions unless one is named. Relaxation times were summed over a mesh of 343 wavevectors, except in the three lowest branches, which our own script summed over 6,000 distinct ones that crowd towards Γ. There the three- and four-phonon rates are interpolated, with the three-phonon ones near Γ calculated on meshes two and four times as fine. For longer waves than were calculated, both are taken to fall as the square of the frequency. What the full solution of the Boltzmann equation adds to the relaxation times' result was taken from a mesh of 125 wavevectors, and the tunnelling between branches was added."], "known_error": "This method missed our pass mark against measurements at 300 K. For 11 impurities that give few free carriers, r²SCAN's added thermal resistivity is typically off by a factor of 1.6, either way, where the mark was 1.5. The worst three are off by 2.5 to 3, and the conductivity itself typically by 22%. Of 21 pairs of their samples that differ clearly, 15 are in the right order. A twelfth impurity gave no result. No oxide is in that check. It's much worse for dopants that give free carriers. For five in Si, 3C-SiC and GaN, the measured added resistivity is typically four times r²SCAN's, and can be far more, probably because the carriers' own scattering is left out. So these values aren't those of a crystal with that many free carriers. The change in the force constants is cut off beyond the nearest atoms, in every method alike. Against r²SCAN's own forces for a frozen sound wave, on ten dopants, that put the bonds' part of the scattering off by about 10% in the middle of the acoustic band, and by a typical factor of 1.5 (2.7 at worst) at the lowest frequencies tested, either way. Against published calculations of 12 defects, r²SCAN's added resistivity is within 40% for nine. For three shallow dopants it's about two to four times smaller than theirs, which we haven't explained."}, "results": {"r²SCAN": {"mean_conductivity_at_300_K_without_free_carriers_W_per_m_K": {"pure": 12.9, "1e17 per cm³": 12.9, "1e18 per cm³": 12.8, "1e19 per cm³": 12.2, "1e20 per cm³": 9.19, "1e21 per cm³": 4.56}, "defects_per_cm3_that_lower_it_by": {"a tenth": 2.2e+19, "half": 3.7e+20}, "with_1e20_defects_per_cm3": {"fall_at_300_K_percent": 29, "added_thermal_resistivity_at_300_K_m_K_per_kW": 31, "conductivity_at_300_K_with_part_of_the_scattering_W_per_m_K": {"the change of mass alone": 12.3, "the change of the bonds alone": 8.95}, "other_conductivities_W_per_m_K": {"at 200 K": {"pure": 22.4, "with_defects": 13.4}, "at 400 K": {"pure": 9.29, "with_defects": 7.23}, "at 600 K": {"pure": 6.12, "with_defects": 5.2}, "with boundaries that limit free paths to 20 nm, at 300 K": {"pure": 3.85, "with_defects": 3.09}, "with boundaries that limit free paths to 100 nm, at 300 K": {"pure": 6.41, "with_defects": 4.61}, "with boundaries that limit free paths to 1000 nm, at 300 K": {"pure": 10.1, "with_defects": 6.97}}, "below_which_half_of_the_heat_is_carried_by_relaxation_times_at_300_K": {"frequency_THz": {"pure": 1.6}, "free_path_nm": {"pure": 140}}, "mean_scattering_rates_of_phonons_at_300_K_per_ns": {"0.5 THz": {"by_the_defects": 0.14, "by_their_mass_alone": 0.012, "by_their_bonds_alone": 0.13, "in_the_pure_crystal": 4.0}, "1 THz": {"by_the_defects": 2.5, "by_their_mass_alone": 0.18, "by_their_bonds_alone": 2.5, "in_the_pure_crystal": 14}, "1.5 THz": {"by_the_defects": 16, "by_their_mass_alone": 0.85, "by_their_bonds_alone": 18, "in_the_pure_crystal": 30}, "2 THz": {"by_the_defects": 59, "by_their_mass_alone": 2.5, "by_their_bonds_alone": 75, "in_the_pure_crystal": 52}, "3 THz": {"by_the_defects": 130, "by_their_mass_alone": 11, "by_their_bonds_alone": 140, "in_the_pure_crystal": 110}, "4 THz": {"by_the_defects": 120, "by_their_mass_alone": 35, "by_their_bonds_alone": 120, "in_the_pure_crystal": 190}}}, "lowest_resonance": {"frequency_THz": 4.8}, "the_guest's_neighbours": [{"to": "1 O", "distance_Å": 1.46, "stretching_constant_eV_per_Å2": 12.3}, {"to": "1 O", "distance_Å": 1.5, "stretching_constant_eV_per_Å2": 10.0}, {"to": "1 O", "distance_Å": 1.51, "stretching_constant_eV_per_Å2": 5.7}, {"to": "1 O", "distance_Å": 1.55, "stretching_constant_eV_per_Å2": 3.5}, {"to": "1 O", "distance_Å": 2.51, "stretching_constant_eV_per_Å2": 1.2}, {"to": "1 O", "distance_Å": 3.23, "stretching_constant_eV_per_Å2": -0.6}], "In's_neighbours_in_the_pure_crystal": [{"to": "2 O", "distance_Å": 2.14, "stretching_constant_eV_per_Å2": 6.1}, {"to": "2 O", "distance_Å": 2.21, "stretching_constant_eV_per_Å2": 3.6}, {"to": "2 O", "distance_Å": 2.23, "stretching_constant_eV_per_Å2": 3.3}], "principal_stiffnesses_against_moving_that_atom_alone_eV_per_Å2": {"B": [18.7, 26.6, 30.6], "In in the pure crystal": [12.9, 16.6, 19.3]}}, "HSE06": {"mean_conductivity_at_300_K_without_free_carriers_W_per_m_K": {"pure": 12.3, "1e17 per cm³": 12.3, "1e18 per cm³": 12.2, "1e19 per cm³": 11.7, "1e20 per cm³": 8.99, "1e21 per cm³": 4.54}, "defects_per_cm3_that_lower_it_by": {"a tenth": 2.4e+19, "half": 4.1e+20}, "with_1e20_defects_per_cm3": {"fall_at_300_K_percent": 27, "added_thermal_resistivity_at_300_K_m_K_per_kW": 30, "conductivity_at_300_K_with_part_of_the_scattering_W_per_m_K": {"the change of mass alone": 11.8, "the change of the bonds alone": 8.78}, "other_conductivities_W_per_m_K": {"at 200 K": {"pure": 21.1, "with_defects": 13.1}, "at 400 K": {"pure": 8.93, "with_defects": 7.09}, "at 600 K": {"pure": 5.99, "with_defects": 5.15}, "with boundaries that limit free paths to 20 nm, at 300 K": {"pure": 3.85, "with_defects": 3.12}, "with boundaries that limit free paths to 100 nm, at 300 K": {"pure": 6.29, "with_defects": 4.63}, "with boundaries that limit free paths to 1000 nm, at 300 K": {"pure": 9.77, "with_defects": 6.91}}, "below_which_half_of_the_heat_is_carried_by_relaxation_times_at_300_K": {"frequency_THz": {"pure": 1.6}, "free_path_nm": {"pure": 130}}, "mean_scattering_rates_of_phonons_at_300_K_per_ns": {"0.5 THz": {"by_the_defects": 0.13, "by_their_mass_alone": 0.012, "by_their_bonds_alone": 0.12, "in_the_pure_crystal": 4.2}, "1 THz": {"by_the_defects": 2.4, "by_their_mass_alone": 0.17, "by_their_bonds_alone": 2.4, "in_the_pure_crystal": 14}, "1.5 THz": {"by_the_defects": 14, "by_their_mass_alone": 0.8, "by_their_bonds_alone": 16, "in_the_pure_crystal": 32}, "2 THz": {"by_the_defects": 50, "by_their_mass_alone": 2.3, "by_their_bonds_alone": 64, "in_the_pure_crystal": 55}, "3 THz": {"by_the_defects": 130, "by_their_mass_alone": 11, "by_their_bonds_alone": 140, "in_the_pure_crystal": 120}, "4 THz": {"by_the_defects": 130, "by_their_mass_alone": 35, "by_their_bonds_alone": 130, "in_the_pure_crystal": 210}}}, "lowest_resonance": "none up to 4.8 THz, below which over 90% of the pure crystal's heat is carried", "the_guest's_neighbours": [{"to": "1 O", "distance_Å": 1.45, "stretching_constant_eV_per_Å2": 13.7}, {"to": "1 O", "distance_Å": 1.49, "stretching_constant_eV_per_Å2": 11.6}, {"to": "1 O", "distance_Å": 1.51, "stretching_constant_eV_per_Å2": 6.4}, {"to": "1 O", "distance_Å": 1.54, "stretching_constant_eV_per_Å2": 4.1}, {"to": "1 O", "distance_Å": 2.48, "stretching_constant_eV_per_Å2": 0.8}, {"to": "1 O", "distance_Å": 3.26, "stretching_constant_eV_per_Å2": -0.6}], "In's_neighbours_in_the_pure_crystal": [{"to": "2 O", "distance_Å": 2.13, "stretching_constant_eV_per_Å2": 5.9}, {"to": "2 O", "distance_Å": 2.21, "stretching_constant_eV_per_Å2": 3.4}, {"to": "2 O", "distance_Å": 2.22, "stretching_constant_eV_per_Å2": 3.3}], "principal_stiffnesses_against_moving_that_atom_alone_eV_per_Å2": {"B": [20.3, 28.5, 32.9], "In in the pure crystal": [12.9, 16.7, 19.6]}}, "PBEsol": {"mean_conductivity_at_300_K_without_free_carriers_W_per_m_K": {"pure": 12.2, "1e17 per cm³": 12.2, "1e18 per cm³": 12.1, "1e19 per cm³": 11.6, "1e20 per cm³": 8.74, "1e21 per cm³": 4.37}, "defects_per_cm3_that_lower_it_by": {"a tenth": 2.2e+19, "half": 3.8e+20}, "with_1e20_defects_per_cm3": {"fall_at_300_K_percent": 28, "added_thermal_resistivity_at_300_K_m_K_per_kW": 32, "conductivity_at_300_K_with_part_of_the_scattering_W_per_m_K": {"the change of mass alone": 11.6, "the change of the bonds alone": 8.52}, "other_conductivities_W_per_m_K": {"at 200 K": {"pure": 21.1, "with_defects": 12.7}, "at 400 K": {"pure": 8.81, "with_defects": 6.87}, "at 600 K": {"pure": 5.85, "with_defects": 4.97}, "with boundaries that limit free paths to 20 nm, at 300 K": {"pure": 3.67, "with_defects": 2.95}, "with boundaries that limit free paths to 100 nm, at 300 K": {"pure": 6.1, "with_defects": 4.41}, "with boundaries that limit free paths to 1000 nm, at 300 K": {"pure": 9.62, "with_defects": 6.64}}, "below_which_half_of_the_heat_is_carried_by_relaxation_times_at_300_K": {"frequency_THz": {"pure": 1.5}, "free_path_nm": {"pure": 130}}, "mean_scattering_rates_of_phonons_at_300_K_per_ns": {"0.5 THz": {"by_the_defects": 0.16, "by_their_mass_alone": 0.014, "by_their_bonds_alone": 0.15, "in_the_pure_crystal": 4.2}, "1 THz": {"by_the_defects": 2.8, "by_their_mass_alone": 0.2, "by_their_bonds_alone": 2.8, "in_the_pure_crystal": 14}, "1.5 THz": {"by_the_defects": 17, "by_their_mass_alone": 0.92, "by_their_bonds_alone": 20, "in_the_pure_crystal": 31}, "2 THz": {"by_the_defects": 64, "by_their_mass_alone": 2.7, "by_their_bonds_alone": 81, "in_the_pure_crystal": 56}, "3 THz": {"by_the_defects": 120, "by_their_mass_alone": 11, "by_their_bonds_alone": 130, "in_the_pure_crystal": 120}, "4 THz": {"by_the_defects": 120, "by_their_mass_alone": 34, "by_their_bonds_alone": 120, "in_the_pure_crystal": 190}}}, "lowest_resonance": {"frequency_THz": 2.7}, "the_guest's_neighbours": [{"to": "1 O", "distance_Å": 1.46, "stretching_constant_eV_per_Å2": 12.9}, {"to": "1 O", "distance_Å": 1.49, "stretching_constant_eV_per_Å2": 11.3}, {"to": "1 O", "distance_Å": 1.52, "stretching_constant_eV_per_Å2": 6.3}, {"to": "1 O", "distance_Å": 1.55, "stretching_constant_eV_per_Å2": 3.7}, {"to": "1 O", "distance_Å": 2.49, "stretching_constant_eV_per_Å2": 1.5}, {"to": "1 O", "distance_Å": 3.22, "stretching_constant_eV_per_Å2": -0.5}], "In's_neighbours_in_the_pure_crystal": [{"to": "2 O", "distance_Å": 2.14, "stretching_constant_eV_per_Å2": 5.8}, {"to": "2 O", "distance_Å": 2.21, "stretching_constant_eV_per_Å2": 3.5}, {"to": "2 O", "distance_Å": 2.23, "stretching_constant_eV_per_Å2": 3.3}], "principal_stiffnesses_against_moving_that_atom_alone_eV_per_Å2": {"B": [18.3, 26.7, 30.0], "In in the pure crystal": [12.3, 15.7, 18.3]}}}, "agreement": "At 300 K, 1e20 of these defects per cm³ lower the mean conductivity by 29% in r²SCAN, 27% in HSE06 and 28% in PBEsol. So the methods agree closely on the added resistivity, whose largest value is 1.09 times the smallest. Beside that of the In that it replaces, the guest's mean stiffness is 55% higher in r²SCAN, 66% higher in HSE06 and 62% higher in PBEsol. In every method the change of the bonds alone scatters more than that of mass. The lowest resonance is at 4.8 THz in r²SCAN and 2.7 THz in PBEsol, but HSE06 has none in the range that was searched.", "structure": {"host": {"cell_in_Å": {"r²SCAN": {"a": 10.176}, "HSE06": {"a": 10.151}, "PBEsol": {"a": 10.17}}, "sites_in_r²SCAN": [["In", "8a", 0.0, 0.0, 0.0], ["In", "24d", 0.2838, 0.0, 0.25], ["O", "48e", 0.0954, 0.1402, 0.6321]], "starting_structure": "a measured one from the Crystallography Open Database"}, "the_guest's_place_in_r²SCAN_as_fractions_of_the_cell": [0.288, 0.995, 0.331], "nearby_atoms_in_r²SCAN_in_Å_from_the_guest_with_x_along_a_and_y_in_the_plane_of_a_and_b": [["B", 0.0, 0.0, 0.0], ["O", -1.28, 0.57, 0.4], ["O", -0.28, -0.56, -1.36], ["O", 0.61, -1.14, 0.79], ["O", 1.01, 1.15, 0.22], ["O", 0.88, -1.33, -1.94], ["In", -0.39, 2.19, 1.73], ["In", 2.2, 0.05, 1.76], ["O", 0.91, 1.55, -2.68], ["In", 2.12, -2.45, -0.43], ["In", -0.42, -2.83, 1.76], ["In", -2.89, -0.02, 1.75], ["O", 0.83, 1.01, 3.13], ["O", -1.5, -1.34, 2.76], ["In", 2.09, 2.49, -1.23], ["O", 3.47, -0.93, 0.31]]}, "notes": {"on all the methods": ["These values are for this defect alone, spread at random, with no clusters or precipitates. The higher concentrations may be far more than the crystal can dissolve.", "A charged defect comes with free carriers or with other defects that balance its charge, and their own scattering is left out, as is any heat that carriers conduct. For a shallow dopant, the free carriers can scatter more than the dopant does.", "The charge's pull on the ions is included only within the supercell. In 16 tests in r²SCAN, carrying it on to 11 Å by Coulomb's law typically raised the added resistivity by about 10% (from −4 to +21%), so it's probably a little low here, unless other charges screen that pull. The rates at the lowest frequencies typically rose by half, and at most nearly threefold, while some others fell. In 56 more tests it moved the lowest resonance by over 10% in about a tenth, and at most by a factor of two.", "In r²SCAN the guest has moved 0.8 Å off the site of the In that it replaces, so it isn't a plain substitution.", "Spin–orbit coupling is left out.", "In r²SCAN, the added resistivity at 1e20 per cm³ changes by 3.4% without the finest mesh of wavevectors, by relaxation times, and by 0.16% if the second neighbours' own force constants come from the strain alone.", "The pure crystal's own force constants and scattering rates were calculated once beforehand, in 3,267 core-hours, which the runs below leave out.", "VASP prints its BRMIX warning once in a charged cell's first, rough run, since that starts from neutral atoms' density. That one is harmless."]}, "run_times": ["r²SCAN relaxation in VASP (80 atoms): 1,224 s on 16 vCPUs (AMD EPYC).", "r²SCAN force constants in VASP, 7 runs (80 atoms): 1,462 to 2,296 s each on 16 vCPUs (AMD EPYC, Intel Xeon).", "the change in the force constants, and the supercell's stability, 8 runs: 1 to 3 s each on 4 vCPUs (AMD EPYC, Intel Xeon).", "r²SCAN relaxation in VASP, 2 runs (160 atoms): 776 to 3,159 s each on 32 vCPUs (AMD EPYC, Intel Xeon).", "r²SCAN force constants in VASP, 17 runs (160 atoms): 1,997 to 6,790 s each on 32 vCPUs (AMD EPYC, Intel Xeon).", "the T-matrix, and the Boltzmann equation in phono3py, 3 runs: 267 to 316 s each on 16 vCPUs (Intel Xeon).", "the scattering's phase shifts, for any resonances, 3 runs: 67 to 128 s each on 16 vCPUs (AMD EPYC).", "HSE06 relaxation in VASP, 2 runs (80 atoms): 445 to 1,579 s each on 32 vCPUs (AMD EPYC, Intel Xeon).", "HSE06 force constants in VASP, 17 runs (80 atoms): 1,332 to 2,699 s each on 32 vCPUs (AMD EPYC, Intel Xeon).", "PBEsol relaxation in VASP (80 atoms): 327 s on 16 vCPUs (Intel Xeon).", "PBEsol force constants in VASP, 3 runs (80 atoms): 964 to 2,428 s each on 16 vCPUs (AMD EPYC, Intel Xeon)."]}